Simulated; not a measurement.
{"formula": "NbAu2", "space_group": "P6/mmm", "property": "relaxed structure and ground state", "method": {"name": "SCAN", "program": "VASP 6.6.1", "in_general": "The crystal is relaxed with density functional theory in VASP, a plane-wave PAW code, using SCAN, a meta-GGA functional, with spin. DFT starts from a learned potential's guess (PET-MAD or PET-OMat) where that lies near the starting structure, and from the starting structure too where the guess goes far. A few collinear magnetic orders are tried wherever a moment survives, and the relaxation keeps the starting symmetry unless such an order lowers it. All this is at 0 K, for perfectly ordered crystals, without zero-point energy, spin–orbit coupling, a Hubbard U or long-range dispersion forces. VASP gives the energies, forces and stresses, and our own optimiser moves the atoms and the cell, with the stress corrected for the finite cutoff."}, "values": {"volume_Å3_per_atom": 16.8, "density_g_per_cm3": 16.04, "formation_energy_eV_per_atom": -0.308, "band_gap_eV": 0.0, "magnetic_order": "none"}, "structure": {"cell": {"a": 4.615, "c": 2.731}, "sites": [["Nb", "1a", 0, 0, 0], ["Au", "2d", "1/3", "2/3", 0.5]], "relaxed_in": "SCAN", "starting_structure": "a measured one from the Crystallography Open Database", "before_relaxation": {"space_group": "P6/mmm", "cell": {"a": 4.61, "c": 2.72}, "sites": [["Nb", "1a", 0, 0, 0], ["Au", "2d", "1/3", "2/3", 0.5]]}}, "measured": ["Measured at an unlisted temperature: a = 4.610 Å and c = 2.720 Å (Naturwissenschaften 47, 512, 1960; COD 1510446). The relaxed volume is 0.6% larger."], "notes_on_the_results": {"notes": ["Relaxed NbAu₂: space group P6/mmm, 3 atoms in the primitive cell, 16.80 Å³ per atom, 16.04 g/cm³", "Neighbours: Nb has 2 Nb at 2.73 Å and 12 Au at 2.99 Å. Au has 5 Au (3 at 2.66 and 2 at 2.73 Å) and 6 Nb at 2.99 Å.", "Formation energy: −0.308 eV per atom, from bcc Nb (space group Im-3m) and fcc Au (space group Fm-3m).", "Magnetism: no moments. No lower state came from starting with parallel spins.", "Band gap (SCAN): none, so it is a metal. The density of states at the Fermi level, averaged over about 0.1 eV, is 0.26 per eV per atom."]}, "run_times": {"this_calculation": ["VASP, SCAN single point, 3 runs (3 atoms, light settings): from 25 s (588 k-points) to 4.3 min (588 k-points, spin-polarised) on 4 vCPUs (Intel Xeon), summing to 6.8 min.", "The learned potential PET-OMat, finite-difference Hessian to precondition DFT's relaxation, 2 runs (3 atoms): 8 s each on 4 vCPUs.", "VASP, SCAN relaxation (3 atoms, 539 k-points, 4 steps): 2.5 min on 4 vCPUs (Intel Xeon).", "VASP, SCAN relaxation (3 atoms, 2,880 k-points, 4 steps): 3.1 min on 16 vCPUs (AMD EPYC).", "VASP, SCAN single point with band energies (3 atoms, 1,134 k-points, bands at 204 k-points): 2.8 min on 4 vCPUs (AMD EPYC).", "Together these used 1.7 vCPU-hours."]}}